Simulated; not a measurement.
{"formula": "YGe", "space_group": "I4_1/amd", "property": "orbital make-up of the electronic states", "method": {"name": "r²SCAN, with Löwdin's projections of the states", "program": "our DFT code", "known_error": "In our tests on 61 crystals, our DFT code and VASP agreed within 0.05 eV on a centre and 1 point on a share nine times in ten, but another choice of orbitals often changes a share by 10 to 60% of itself, and typically moves a centre by 0.1 eV, or by 0.3 for an early metal's d and 0.7 for a metal's p."}, "notes": ["Our DFT code projects the states on free atoms' orbitals, made orthogonal by Löwdin's method, and our own script averages over energy, so counts and shares are approximate.", "A shell's centre is the mean energy of the middle 80% of its filled states, over all its element's atoms, and its marks are the means around their 10% and 90% points. Its count includes its share of the bonds, so a formally empty shell has one too.", "Energies are from the Fermi level, and states are counted down to −17 eV. A shell may have gaps between its marks, so its centre is a mean and needn't be a level. Weight in a distant band can pull a mark far out, and the centre too.", "Densities of states are of both spins, and are converged to about 5%, except beside narrow peaks and in dips. Those at the Fermi level are averaged over about 0.1 eV, so beside a steep edge they take in its tail.", "The rest of the states lies in shells that aren't named, such as most elements' outer s, or in no orbital, as between the atoms. Most metals' empty p shells aren't projected on, so their neighbours' counts and shares take in part of that weight.", "The d shell of Y is wide enough to take in part of the neighbours' states, so its weight in the filled states and at the Fermi level can be too high."], "caution": "The crystal's structure or ground state is in some doubt; see the notes after the results.", "structure": {"origin_choice": 2, "cell": {"a": 4.117, "c": 21.561}, "sites": [["Y", "8e", 0, 0.25, 0.0691], ["Ge", "8e", 0, 0.25, 0.2073]], "relaxed_in": "r²SCAN", "starting_structure": "a calculated one from the Alexandria database"}, "values": {"filled_shells": {"Y 4d": {"electrons_per_atom": 2.1, "centre_eV": -2.18, "lower_mark_eV": -7.4, "upper_mark_eV": -0.3}, "Ge 4s": {"electrons_per_atom": 1.3, "centre_eV": -8.75, "lower_mark_eV": -10.5, "upper_mark_eV": -6.0}, "Ge 4p": {"electrons_per_atom": 2.9, "centre_eV": -2.71, "lower_mark_eV": -5.5, "upper_mark_eV": -1.1}}, "states_at_the_fermi_level_per_eV_per_atom": 0.64, "mean_states_per_eV_per_atom_in_ranges_from_the_fermi_level": {"−1.5 to 0 eV": 0.46, "−0.3 to 0 eV": 0.5, "0 to 0.3 eV": 0.62, "0 to 1.5 eV": 0.47}, "shares_at_the_fermi_level_percent": {"Y 4d": 70, "Ge 4p": 23, "Ge 4s": 2, "the rest": 5}, "states_at_the_fermi_level_per_eV_per_atom_of_its_element": {"Y 4d": 0.91, "Ge 4s": 0.021, "Ge 4p": 0.3}}, "ground_state": {"method": "r²SCAN", "program": "our DFT code", "energy_above_hull_meV_per_atom": 29, "magnetic_order": "ferromagnetic", "kind_of_order_is_decided_in_this_method": false}, "notes_on_the_results": {"notes": ["Within 1.5 eV of the Fermi level the density of states, per eV and atom and averaged over about 0.1 eV, is highest (0.74) at −0.90 eV. It stays above half of that from −1.08 to +0.47 eV. Within 1.5 eV of the Fermi level it is lowest (0.20) at −1.30 eV.", "The remaining notes are on the crystal's structure and ground state.", "The crystal lies 29 meV per atom above another structure of this formula, one from the Materials Project in space group Cmcm.", "The magnetic order is undecided, since the lowest states are too close to rank with confidence. DFT often gives a metal weak moments that the real one lacks, so this one's may not be real."]}, "run_times": {"this_property": ["Our DFT code, r²SCAN single point with density of states (8 atoms, 9×9×9 k-mesh, 16×16×16 k-mesh for the density of states, spin-polarised): 43 s on 16 vCPUs (AMD EPYC)."]}}